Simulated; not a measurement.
{"material": "amorphous As₂₆Si₂₃Te₅₁", "family": "infrared chalcogenide glasses", "design": {"base": "Te", "second": "Si", "second_percent": 23, "third": "As", "third_percent": 26, "fourth": null, "fourth_percent": 0}, "nominal_atomic_percent": {"As": 26.0, "Si": 23.0, "Te": 51.0}, "method": "One cell of this glass, which learned potentials quenched from the melt and DFT then relaxed. One cell's values scatter about the glass's. The melts were cooled under a load, which was chosen to bring six trial glasses near their measured densities. So fast a quench leaves more disorder than a real glass has, and the composition may really crystallise or unmix. VASP then calculated the cells in r²SCAN+rVV10 at one k-point, without spin. A cell counts as relaxed if no force is over 0.15 eV/Å. A learned potential proposes how the ions follow a strain or a field, and directions in which it slides are pinned. That can leave one cell's modulus a fifth too high. The moduli are Voigt's averages, an upper bound. Neighbours are counted within 0.4 Å of the sum of their covalent radii but not across four-membered rings, and their means are over the atoms. The mean bond length averages each kind of bond's median. The formation energy is from the elements' crystals and molecules, whose runs had their own cutoff and k-meshes, with no correction. The electrons' responses are plain r²SCAN's. The spectrum is of independent electrons on a finer mesh, with the empty bands raised by HSE06's shift. Tauc's line is fitted where α is 100,000 to 400,000 per cm. The index is at 1550 nm, from that spectrum alone. The index leaves out the defects' absorption, below the Tauc gap or under 0.25 eV in r²SCAN. A nearly gapless cell's index can be a fifth from the others'.", "check_against_measurements": {"summary": "Against measurements on chalcogenide films and glasses, this method's mean error, and its root-mean-square error in a change, were: density 3% low and 4% (32 cases, and 1 with no value); Young's modulus 14% low and 20% (32 cases); index 7% high and 11% (18 cases); dielectric constant κ 4% high and 24% (8 cases, and 2 with no value); Tauc gap 22% low and 29% (27 cases). Over amorphous materials of all sorts, they were 1% high and 2% for 50 bond lengths, and 1% high and 13% for 53 coordination numbers. Between like materials the Tauc gap did no better than predicting no change. There were too few cases to judge dielectric constant κ. No formation energy or thermal conductivity was compared.", "properties": {"density": {"bar": "met", "least_change_taken_as_resolved": "10%"}, "Young's modulus": {"bar": "missed, with an error in a change of 20%, against a bar of 13% and 44% for predicting no change", "least_change_taken_as_resolved": "22%"}, "refractive index": {"bar": "missed, with an error in a change of 11%, against a bar of 3.5% and 22% for predicting no change", "least_change_taken_as_resolved": "13%"}, "mean bond length": {"bar": "missed, with an error in a change of 2.7% among films, against a bar of 2% and 22% for predicting no change", "least_change_taken_as_resolved": "4%"}, "mean coordination number": {"bar": "missed, with an error in a change of 13% (15% among films), against a bar of 10% and 69% for predicting no change", "least_change_taken_as_resolved": "17%"}}, "failed": {"Tauc gap, between like materials": "an error in a change of 29%, against a bar of 9% and 24% for predicting no change"}}, "atoms_in_the_cell": {"As": 26, "Si": 23, "Te": 51}, "density_g_per_cm3": 4.709, "youngs_modulus_gpa": 22.716, "mean_coordination": 2.76, "mean_bond_length_angstrom": 2.545, "formation_energy_ev_per_atom": 0.049, "refractive_index": 3.342, "tauc_gap_ev": 0.956, "bulk_modulus_gpa": 15.25, "shear_modulus_gpa": 9.074, "hse06_gap_between_levels_at_gamma_ev": 1.164, "failures": ["It gave no response to a field. The electrons didn't reach self-consistency."], "structure_from_the_learned_potential": {"cubic_cell_side_angstrom": 14.664, "positions_angstrom": {"As": [[10.49, 9.072, 10.013], [14.432, 10.711, 1.446], [0.165, 7.525, 14.628], [14.423, 6.352, 9.151], [3.123, 7.65, 9.304], [6.924, 9.088, 5.106], [1.855, 5.098, 12.196], [14.249, 5.327, 3.25], [4.987, 13.461, 1.764], [3.848, 5.861, 5.058], [10.038, 11.482, 9.878], [1.152, 7.23, 3.442], [6.535, 9.094, 9.147], [1.191, 1.04, 12.553], [7.517, 10.601, 0.445], [5.77, 7.93, 3.138], [3.593, 10.09, 0.321], [5.787, 2.575, 5.746], [1.715, 9.831, 10.682], [7.649, 2.777, 8.789], [13.693, 2.813, 6.043], [14.374, 8.323, 10.707], [12.434, 11.783, 4.134], [2.892, 12.42, 0.839], [0.079, 3.31, 12.416], [7.039, 13.801, 6.836]], "Si": [[1.243, 9.613, 14.619], [8.762, 8.418, 8.526], [14.306, 14.597, 8.352], [11.068, 4.207, 3.665], [5.366, 7.013, 8.899], [0.079, 6.708, 12.416], [6.192, 0.358, 4.963], [6.176, 11.441, 2.271], [9.494, 2.563, 10.312], [6.253, 1.27, 9.967], [2.024, 5.129, 6.368], [7.34, 2.973, 3.998], [4.601, 0.42, 13.082], [4.348, 3.679, 4.173], [13.062, 12.653, 7.926], [7.492, 0.032, 11.546], [0.688, 3.995, 4.832], [9.853, 10.492, 1.219], [8.033, 5.78, 11.038], [4.48, 9.815, 2.522], [7.42, 8.419, 1.459], [1.464, 11.756, 2.676], [1.912, 5.635, 9.858]], "Te": [[0.827, 0.96, 6.418], [2.85, 1.304, 14.624], [4.982, 14.572, 8.287], [13.738, 8.83, 3.092], [11.497, 3.368, 8.946], [8.864, 0.99, 7.288], [8.06, 7.986, 12.231], [2.183, 6.342, 1.107], [6.734, 6.714, 14.408], [10.812, 12.647, 2.202], [7.689, 11.477, 4.244], [5.98, 5.976, 6.659], [5.619, 5.252, 10.681], [2.526, 3.691, 8.384], [14.586, 13.377, 3.844], [9.743, 8.291, 2.53], [0.625, 11.12, 12.709], [9.156, 11.388, 12.375], [13.195, 1.44, 10.048], [1.515, 13.678, 9.783], [12.379, 2.041, 3.86], [3.664, 8.456, 11.781], [10.355, 4.344, 1.247], [11.357, 10.028, 13.894], [9.025, 5.92, 8.706], [4.109, 13.853, 4.193], [4.275, 12.646, 12.339], [11.204, 6.826, 14.62], [6.682, 12.354, 10.921], [5.299, 9.998, 6.967], [9.005, 3.916, 12.385], [2.737, 10.246, 4.312], [14.599, 10.779, 7.187], [8.992, 4.551, 5.037], [2.293, 12.307, 7.476], [5.866, 3.93, 2.16], [9.675, 8.855, 6.231], [11.268, 13.079, 6.197], [9.958, 0.254, 11.237], [12.275, 1.921, 14.548], [6.957, 0.54, 13.938], [2.211, 2.578, 3.412], [14.414, 3.598, 0.34], [4.319, 2.157, 11.288], [12.341, 5.815, 12.24], [12.492, 12.18, 10.342], [8.1, 0.654, 3.3], [0.785, 7.275, 6.888], [12.004, 8.787, 7.875], [12.339, 6.007, 4.897], [13.892, 14.431, 13.688]]}}, "structure_relaxed_by_dft": {"cubic_cell_side_angstrom": 14.75, "positions_angstrom": {"As": [[10.508, 9.168, 10.042], [14.486, 10.78, 1.511], [0.194, 7.53, 0.049], [14.508, 6.33, 9.281], [3.155, 7.646, 9.408], [6.928, 9.228, 5.123], [1.922, 5.097, 12.301], [14.391, 5.37, 3.311], [4.98, 13.562, 1.722], [3.881, 5.916, 5.207], [10.053, 11.58, 9.937], [1.221, 7.274, 3.502], [6.531, 9.11, 9.264], [1.216, 1.031, 12.56], [7.45, 10.568, 0.392], [5.718, 8.028, 3.225], [3.525, 10.166, 0.386], [5.859, 2.624, 5.773], [1.727, 9.858, 10.757], [7.71, 2.804, 8.77], [13.819, 2.846, 6.086], [14.481, 8.341, 10.844], [12.351, 11.76, 4.094], [2.835, 12.522, 0.86], [0.106, 3.33, 12.491], [7.055, 13.898, 6.792]], "Si": [[1.188, 9.679, 14.745], [8.741, 8.476, 8.581], [14.387, 14.671, 8.288], [11.168, 4.283, 3.685], [5.404, 7.006, 9.009], [0.165, 6.738, 12.565], [6.22, 0.425, 4.934], [6.168, 11.52, 2.212], [9.549, 2.591, 10.331], [6.329, 1.269, 9.947], [2.068, 5.112, 6.49], [7.409, 3.085, 4.02], [4.667, 0.389, 13.111], [4.392, 3.753, 4.263], [13.101, 12.745, 7.852], [7.586, 0.035, 11.516], [0.747, 4.033, 4.893], [9.825, 10.54, 1.149], [8.139, 5.848, 11.165], [4.45, 9.935, 2.575], [7.389, 8.436, 1.515], [1.418, 11.873, 2.746], [1.93, 5.632, 9.963]], "Te": [[0.862, 0.958, 6.347], [2.868, 1.279, 14.633], [5.021, 14.688, 8.259], [13.866, 8.846, 3.136], [11.588, 3.337, 8.971], [8.918, 0.928, 7.351], [8.079, 8.021, 12.446], [2.341, 6.547, 1.175], [6.792, 6.645, 14.573], [10.73, 12.701, 2.204], [7.698, 11.564, 4.189], [6.032, 5.993, 6.77], [5.723, 5.282, 10.816], [2.527, 3.665, 8.504], [14.488, 13.382, 3.95], [9.767, 8.355, 2.483], [0.641, 11.158, 12.783], [9.273, 11.455, 12.447], [13.341, 1.453, 10.029], [1.473, 13.7, 9.755], [12.52, 2.129, 3.861], [3.629, 8.442, 11.906], [10.439, 4.434, 1.274], [11.449, 10.112, 13.974], [9.138, 5.991, 8.837], [4.164, 13.9, 4.181], [4.324, 12.712, 12.318], [11.307, 6.897, 14.672], [6.736, 12.43, 10.935], [5.334, 10.02, 7.061], [9.135, 3.934, 12.445], [2.717, 10.362, 4.384], [14.633, 10.814, 7.243], [9.114, 4.554, 5.121], [2.261, 12.344, 7.45], [5.884, 4.091, 2.225], [9.644, 8.894, 6.266], [11.252, 13.104, 6.148], [10.073, 0.275, 11.221], [12.389, 1.958, 14.609], [7.044, 0.531, 13.924], [2.286, 2.652, 3.447], [14.577, 3.53, 0.351], [4.397, 2.128, 11.317], [12.514, 5.813, 12.375], [12.529, 12.271, 10.295], [8.126, 0.778, 3.267], [0.777, 7.239, 7.049], [12.02, 8.877, 7.897], [12.454, 6.051, 4.953], [13.986, 14.538, 13.715]]}}, "run_times": ["melt and quench on a learned NEP in LAMMPS, and an anneal on PET-MAD-S 1.6, 6 runs (100 atoms): 979 to 1,030 s each on 4 vCPUs (AMD EPYC).", "r²SCAN+rVV10 relaxation in VASP, 6 runs (100 atoms): 479 to 1,575 s each on 16 vCPUs (AMD EPYC, Intel Xeon).", "r²SCAN response to a field in VASP, 3 runs (100 atoms): 1,341 to 1,469 s each on 16 vCPUs (Intel Xeon).", "r²SCAN+rVV10 force constants in VASP, 3 runs (100 atoms): 758 to 871 s each on 16 vCPUs (AMD EPYC).", "r²SCAN+rVV10 elastic constants in VASP, 6 runs (100 atoms): 931 to 1,428 s each on 16 vCPUs (AMD EPYC).", "HSE06 levels in VASP, 4 runs (100 atoms): 158 to 213 s each on 16 vCPUs (AMD EPYC, Intel Xeon).", "r²SCAN optical spectrum in VASP, 4 runs (100 atoms): 677 to 1,298 s each on 16 vCPUs (AMD EPYC).", "r²SCAN response to a field in VASP, with no result: 10,330 s on 16 vCPUs (AMD EPYC)."]}